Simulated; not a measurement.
{"formula": "Cu2CdSnS4", "space_group": "Pmn2_1", "property": "point defect", "of": {"defect": "Co on Sn's site"}, "method": {"name": "DD-RSH-CAM supercell at one k-point, with the atoms held where r²SCAN left them after a search in PBEsol, and corrected for its size", "program": "VASP 6.6.1, with our DFT code for the band gap and the permittivities, and pydefect 0.10.1 for the correction", "known_error": "Only four levels of V to Ni in semiconductors were checked, which were 0.5 eV from measured ones on average and up to 1.2."}, "notes": ["Charges from +1 to −3 were calculated, in a supercell of 64 atoms whose images lie 12.2 Å apart. There, at one mean-value k-point, away from Γ, VASP relaxed 25 defect structures with PBEsol, and then, with r²SCAN, the best at each charge that the defect held. A relaxation stops, often at its first step in the second functional, once it is predicted to gain under 4 meV more in the first or 8 meV in the second, and that gain is counted. One that runs out of steps may have up to 50 meV left. The size correction (after Kumagai and Oba) uses a static permittivity of 10.8 to 11.8 by axis, from our DFT code's perturbation theory with r²SCAN. That functional gives this crystal a direct gap of only 0.33 eV, so the permittivity is a rough one, from a coarse k-mesh that avoids the points of high symmetry.", "Where Co has a partly filled d or f shell, its levels are less sure, since its structures and spins come from semilocal functionals, and a hybrid too can misplace such a shell.", "Only the nearest neighbours are listed, so longer bonds may be left out.", "The remaining notes are on the crystal's structure and ground state.", "r²SCAN puts Cu's and Ag's filled d levels too high, so such a compound's gap is typically 0.6 to 1.1 eV too narrow, and can close."], "caution": "Some of these results are doubtful; see the notes after them.", "structure": {"cell": {"a": 7.853, "b": 6.719, "c": 6.43}, "sites": [["Cu", "4b", 0.2504, 0.1677, 0], ["Cd", "2a", 0, 0.3335, 0.5015], ["Sn", "2a", 0, 0.6737, 0.9994], ["S", "2a", 0, 0.3235, 0.8981], ["S", "2a", 0, 0.6951, 0.3787], ["S", "4b", 0.257, 0.1477, 0.3573]], "relaxed_in": "r²SCAN", "starting_structure": "a guess, made by putting other elements into a known structure and scaling its cell"}, "values": {"host_band_gap_eV": 1.56, "stable_charges": [0, -2], "transition_levels": [{"charges": "0/-2", "above_valence_band_eV": 0.66, "below_conduction_band_eV": 0.9}]}, "ground_state": {"method": "r²SCAN", "program": "our DFT code", "energy_above_hull_meV_per_atom": 9, "magnetic_order": "none"}, "notes_on_the_results": {"notes": ["Those differ slightly, which adds to the error of any difference between the runs, and can by itself fail a check.", "VASP then ran DD-RSH-CAM on four of the defect's structures and on the perfect cell, with the atoms held. Those are the states that were stable in r²SCAN or might become so, with any other spin that lay lowest in PBEsol but that neither of the two could hold, and the hybrid hasn't tested any other charge. The valence-band top is the perfect cell's highest level, moved by r²SCAN's step from its k-point to the true top, and the gap of 1.6 eV is DD-RSH-CAM's by our DFT code. These values leave out spin–orbit coupling, which narrows the ground state's gap by 0.02 eV. DD-RSH-CAM's share of exact exchange falls from 100% at short range to 11% at long range, which is the inverse of the crystal's electronic permittivity, and is half way between at 0.4 Å. In our tests DD-RSH-CAM gives Cu₂O its measured gap, but makes those of CuCl, CuBr and CuI 0.5 to 0.8 eV too wide.", "As the Fermi level rises through the gap, the defect's charge goes from 0 to −2. (0/−2) lies 0.66 eV above the valence-band top and 0.90 eV below the conduction-band bottom. It takes more than one electron at once (negative U), and there the charge −1 lies 0.12 eV higher. No positive state was found to be stable in the gap.", "Counting from the valence-band top, the study from r²SCAN's energies, in HSE06's gap of 1.1 eV, has (+1/−1) at 0.42 eV. That puts (+1/−1) 0.71 eV below HSE06's conduction-band bottom. Not all of that study's levels are settled.", "At a charge of −2, with three unpaired electrons and 96% of the atoms' spin on one Co, it has 4 S at 2.28 to 2.31 Å, where Sn had 4 S at 2.44 Å. At a charge of 0, with three unpaired electrons and 63% of the atoms' spin on one Co, it has 4 S at 2.25 Å, where Sn had 4 S at 2.44 Å.", "At a charge of 0, DD-RSH-CAM leaves a force of 1.6 eV/Å, net of any in the perfect cell, on an atom, so that state might gain up to some tenths of an eV by relaxing.", "Another form of this crystal is 3 meV per atom lower, so this one may be unstable to a distortion that this supercell can't hold."]}, "run_times": {"this_property": ["Our DFT code, r²SCAN DFPT permittivity and Born charges with their ground state (16 atoms, 120 k-points, further k-points of its own for the field's response): 2.6 min on 16 vCPUs (AMD EPYC).", "Our DFT code, RPA@r²SCAN dielectric matrix at one q-point with its ground state (16 atoms, 2 k-points, 1,415 empty bands, 150 eV screening cutoff): 74 s on 16 vCPUs (Intel Xeon).", "Our DFT code, DD-RSH-CAM single point (16 atoms, 54 k-points): 6.6 min on 16 vCPUs (Intel Xeon).", "Our DFT code, DD-RSH-CAM's screened stand-in single point with band energies (16 atoms, 54 k-points, bands at 1 k-point): 8.1 min on 16 vCPUs (Intel Xeon).", "Our DFT code, r²SCAN single point (16 atoms, 36 k-points): 21 s on 4 vCPUs (Intel Xeon).", "Our DFT code, HSE06 single point with band energies (16 atoms, 54 k-points, bands at 1 k-point): 5.2 min on 16 vCPUs (Intel Xeon).", "Our DFT code, r²SCAN single point with band energies (16 atoms, 64 k-points, bands at 4 k-points): 25 s on 4 vCPUs (Intel Xeon).", "Our DFT code, r²SCAN DFPT permittivity and Born charges with their ground state (16 atoms, 36 k-points): 6.5 min on 16 vCPUs (Intel Xeon).", "Our DFT code, r²SCAN DFPT Γ-point phonons with their ground state (16 atoms, 36 k-points): 57 min on 16 vCPUs (Intel Xeon).", "pydefect, finite-size charge corrections, 28 runs: 2 s each on 4 vCPUs, summing to 56 s.", "Its runs, timed or not, include those on the perfect crystal, and the semilocal search for the defect's structures."]}}